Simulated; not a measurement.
{"formula": "Ge3S2Cl2", "space_group": "C2/m", "property": "effective masses", "method": {"name": "r²SCAN+rVV10 without spin–orbit coupling or phonons, as the bare bands' conductivity masses, averaged over each edge's carriers at 300 K", "program": "The DFT code and BoltzTraP2 26.3.1", "known_error": "In our tests against HSE06 with spin–orbit coupling, r²SCAN's mean masses were 8% off for the electrons of 12 semiconductors and 13% off for the holes of nine, which were mostly too light."}, "notes": ["The layers lie in the ab plane.", "A carrier's mass is the harmonic mean over directions.", "The distance to the next band is the least at one k-point, among the states within 0.1 eV of the edge.", "Coordinates of k are in the reciprocal axes of the conventional cell."], "caution": "The crystal's structure or ground state is in some doubt; see the notes after the results.", "values": {"electron_mass_mₑ": 0.31, "electron_masses_by_direction_mₑ": {"along b": 0.24, "along c": 0.24, "normal to the bc plane": 0.69}, "electron_mass_within_layers_mₑ": 0.35, "electron_density_of_states_mass_mₑ": 0.33, "effective_density_of_conduction_states_at_300_K_per_cm3": 4.7e+18, "conduction_bottom_at": "zone-boundary point k = (0, 0, 0.5)", "distance_to_the_next_conduction_band_eV": 1.09, "hole_mass_mₑ": 0.8, "hole_masses_by_direction_mₑ": {"at 8° from [10−1]": 0.55, "at 27° from the normal to the ab plane": 1.0, "along b": 1.1}, "hole_mass_within_layers_mₑ": 0.78, "hole_density_of_states_mass_mₑ": 2.2, "effective_density_of_valence_states_at_300_K_per_cm3": 8.1e+19, "valence_top_at": "near k = (0.87, 0.14, −0.14)", "distance_to_the_next_valence_band_eV": 0.81}, "structure": {"cell": {"a": 15.208, "b": 3.696, "c": 5.822, "beta": 103.28}, "sites": [["Ge", "2a", 0, 0, 0], ["Ge", "4i", 0.2544, 0, 0.2605], ["S", "4i", 0.1584, 0, 0.8545], ["Cl", "4i", 0.4223, 0, 0.6994]], "relaxed_in": "r²SCAN+rVV10", "starting_structure": "a calculated one from the Alexandria database"}, "ground_state": {"method": "r²SCAN+rVV10", "program": "dft", "energy_above_hull_meV_per_atom": 75, "magnetic_order": "none"}, "notes_on_the_results": {"notes": ["The remaining notes are on the crystal's structure and ground state.", "At its size, the gap in r²SCAN+rVV10 is typically 20 to 40% too narrow, by our tests, and can be under half the real one."]}, "run_times": {"this_property": ["r²SCAN+rVV10 single point with band energies, 2 runs (7 atoms, 72 k-points): 3 s (bands at 1 k-point) and 13 s (bands at 95 k-points) on 4 vCPUs.", "r²SCAN+rVV10 single point with band energies, 4 runs (7 atoms, 72 k-points): from 6 s (bands at 320 k-points) to 18 s (bands at 248 k-points) on 16 vCPUs (Intel Xeon), summing to 43 s.", "BoltzTraP2, band interpolation and Boltzmann transport (7 atoms, 3 bands, 580 irreducible k-points): 7 s on 4 vCPUs (AMD EPYC).", "Together these used 13 vCPU-minutes."]}}